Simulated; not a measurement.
{"property": "adsorption energy", "adsorbate": "butanal", "adsorbate_name": "butanal", "adsorbate_formula": "C4H8O", "surface": "bare Ru(0001)", "series": ["Adsorption of aldehydes and ketones on bare Ru(0001), changing the groups on the carbonyl", "Adsorption of butanal on the close-packed faces of bare metals, changing the metal", "Adsorption of butanal on the metals, nitrides and oxides that meet in selective deposition, changing the surface", "Adsorption of butanal on Ru(0001), changing how the surface is ended"], "definition": "The energy of the slab with one adsorbate, less those of the relaxed clean slab and the free adsorbate, so that a negative one means binding. It has no zero-point, thermal or spin–orbit term.", "method": "Plane-wave PAW DFT, with a dipole correction and Gaussian smearing of 0.2 eV, extrapolated to none. r²SCAN+rVV10 relaxed the slabs at a cutoff of 570 eV with a shifted 2×2 mesh, and their energies are single points with a shifted 3×3 mesh. rev-vdW-DF2 and vdW-DF2 each relaxed the lowest structure and its references again, with no search of its own (so a looser form may be lower in it) and with the slab scaled to its own lattice, at 510 eV (570 for vdW-DF2). The free adsorbate is in a box, at Γ with 0.01 eV of smearing, relaxed from a conformer that the learned potential OrbMol chose. The DFT code's cutoffs are the middle of a smooth edge, and its single points have its search for lower electronic states. The slab's runs have no spin.", "slab": "The slab was cut from the bulk crystal, with 4 atomic layers. The lowest 2 are held at the bulk's places. Its cell has 64 Ru, and one adsorbate on one side, which is 0.99 per nm².", "search": "The learned potential PET-MAD with D3 and another learned potential proposed poses from 240 starts and 48 further moves. DFT took a few steps in 10 trials, and went on to relax 4. The search was for the whole molecule, and didn't look for its reactions, whose products may lie much lower. Starts were put in contact, so a barrier may lie between the gas and a structure here.", "known_errors": "Against 16 measured energies of NH₃ and small organic molecules on Cu, Ag, Au and Pt, r²SCAN+rVV10 failed our check. It missed them by 0.22 eV on average (31% of their mean), always binding too strongly, and changes between like cases by 0.22 eV (42%). The other methods' errors in the energies were 11% in rev-vdW-DF2, 34% in vdW-DF2 and 55% in RPBE (4 cases). Against the RPA on its own structures, on Cu, Ru, Mo and TiN, r²SCAN+rVV10 bound molecules more strongly by 0.42 eV on average (44%, in 38 cases), and atoms and radicals by 0.45 eV (12%, in 17). rev-vdW-DF2 did so by 21% and 13%. In 70 random cases, two searches that were at least as thorough as this one differed by over 0.05 eV in five (by up to 1.2 eV, or about 50%), and in a sixth only one of them found a minimum with the molecule whole. So a lower structure is missed in a few per cent or more. In 25 cases, 1.3 to 2 times the area moved the energy by 0.02 eV on average (1%), and 0.19 at most. On ten metallic faces two more held layers moved CO's and O's energies by 0.06 eV on average (2%), and by 0.13 at most.", "adsorption_energy_eV": {"r²SCAN+rVV10": -1.67, "rev-vdW-DF2": -1.39, "vdW-DF2": -0.67}, "agreement": "The 3 functionals agree on the sign. They span 1.00 eV, or 60% of r²SCAN+rVV10's value.", "log10_of_the_desorption_rate_per_s": {"about": "Only an estimate, which takes the binding energy for the barrier. Its prefactor of 1e16 per second is assumed, and could be off by two or three powers of ten. Each 0.1 eV of error in the energy is about another, and r²SCAN+rVV10 mostly binds too strongly, so the true rate is probably higher, and may lie outside the range. A reaction may come first.", "150 °C": {"r²SCAN+rVV10": -4, "range_over_the_functionals": [-4, 8]}, "300 °C": {"r²SCAN+rVV10": 1, "range_over_the_functionals": [1, 10]}}, "in_r²SCAN+rVV10": {"geometry": {"about": "A bond here is a distance within 0.4 Å of the sum of two covalent radii, or 0.3 Å with H.", "binding": "1 of its C is bonded to 2 Ru of the surface; its O is bonded to 2 Ru of the surface; 1 of its H is bonded to 1 Ru of the surface.", "bonds_to_the_surface": {"adsorbate C (which had bonds to 1 C, 1 H and 1 O) to surface Ru": {"ang": [2.16, 2.27], "bond_index_ICOBI": [0.44, 0.28]}, "adsorbate O (which had bonds to 1 C) to surface Ru": {"ang": [2.12, 2.27], "bond_index_ICOBI": [0.33, 0.21]}, "adsorbate H (which had bonds to 1 C) to surface Ru": {"ang": [1.82], "bond_index_ICOBI": [0.14]}}, "height_of_its_lowest_O_over_the_outermost_Ru_ang": 1.78, "its_most_changed_bonds_free_and_adsorbed_ang": {"C–O": [[1.204, 1.35]], "C–H": [[1.115, 1.207], [1.093, 1.123], [1.099, 1.095], [1.093, 1.095]], "C–C": [[1.499, 1.516], [1.518, 1.514], [1.522, 1.52]]}, "angles_free_and_adsorbed_deg": {"at its bonded C": [[114.9, 120.4, 124.7], [106.0, 111.9, 115.1]]}, "largest_move_in_the_slab_but_for_H_ang": {"Ru": 0.11}, "shortest_distance_to_its_periodic_images_ang": 6.4}, "parts_of_the_energy_eV": {"straining_the_slab": 0.15, "straining_the_adsorbate": 1.86, "between_its_periodic_images_without_the_slab": -0.01, "joining_the_two_in_those_shapes": -3.67}, "rVV10's_term_within_the_whole_eV": -0.54, "bader_charges_e": {"net_on_the_adsorbate's_atoms": -0.56, "at_its_closest_bonds_before_and_after": {"adsorbate C (which had bonds to 1 C, 1 H and 1 O)": [1.07, 0.4], "adsorbate H (which had bonds to 1 C)": [-0.01, -0.03], "adsorbate O (which had bonds to 1 C)": [-1.17, -1.06], "surface Ru": [-0.06, 0.14]}}, "dipole_of_the_free_adsorbate_debye": 2.65, "work_function_clean_and_covered_eV": [5.15, 4.36], "d_band_centre_of_the_clean_site_from_the_fermi_level_eV": {"Ru": -1.59}, "other_relaxed_structures": [{"binding": "1 of its C is bonded to 1 Ru of the surface; its O is bonded to 2 Ru of the surface.", "closest_bonds": ["adsorbate C (which had bonds to 1 C, 1 H and 1 O) to surface Ru, 2.12 Å", "adsorbate O (which had bonds to 1 C) to surface Ru, 2.12 Å"], "energy_from_the_same_zero_eV": -1.64}, {"binding": "1 of its C is bonded to 1 Ru of the surface; its O is bonded to 2 Ru of the surface; 1 of its H is bonded to 1 Ru of the surface.", "closest_bonds": ["adsorbate C (which had bonds to 1 C, 1 H and 1 O) to surface Ru, 2.14 Å", "adsorbate O (which had bonds to 1 C) to surface Ru, 2.15 Å"], "energy_from_the_same_zero_eV": -1.59}, {"binding": "Its O is bonded to 1 Ru of the surface.", "closest_bonds": ["adsorbate O (which had bonds to 1 C) to surface Ru, 2.12 Å"], "energy_from_the_same_zero_eV": -1.15}], "structure": {"about": "In Å, from the slab's nearest atom, with z along the outward normal.", "cell_ang": [[10.788, 0.0, 0.0], [-5.394, 9.343, 0.0], [0.0, 0.0, 27.0]], "adsorbate": ["C 1.50 -2.96 4.09", "C 1.14 -2.08 2.91", "C 1.73 -0.69 2.98", "C 1.39 0.17 1.78", "O 2.01 1.37 1.74", "H 1.08 -3.96 3.98", "H 1.11 -2.53 5.02", "H 2.58 -3.06 4.19", "H 1.56 -2.61 2.01", "H 0.05 -2.04 2.77", "H 2.82 -0.73 3.06", "H 1.36 -0.18 3.88", "H 0.18 0.29 1.79"], "nearest_atoms_of_the_slab": ["Ru 0.00 0.00 0.00", "Ru 1.36 -2.36 -0.04", "Ru 1.38 2.37 -0.02", "Ru 2.67 -0.01 0.05", "Ru 4.09 2.38 -0.06", "Ru 2.73 -4.68 -0.05", "Ru -1.36 2.36 -0.05", "Ru -1.36 -2.34 -0.05", "Ru 4.08 -2.32 -0.05", "Ru 0.00 -4.68 -0.05", "Ru -2.71 0.01 -0.05", "Ru 2.71 4.71 -0.05"]}}, "as_the_other_functionals_relaxed_it": {"rev-vdW-DF2": {"lattice_longer_by_percent": 0.5, "bond_from_its_C_to_Ru_ang": 2.18}, "vdW-DF2": {"lattice_longer_by_percent": 3.6, "binding": "1 of its C is bonded to 1 Ru of the surface; its O is bonded to 2 Ru of the surface.", "bond_from_its_C_to_Ru_ang": 2.21}}, "orbital_levels_from_the_vacuum_eV": {"about": "An empty level within 1.2 eV of the vacuum is left out.", "r²SCAN+rVV10": {"free_adsorbate": {"highest_filled": -6.1, "lowest_empty": -1.57}}}, "runs_below": "They are those on the slab with its adsorbate, and any that ran out of memory. The references' had like inputs, and are left out with their warnings. The first steps were stopped after six on purpose, which the DFT code can call a failure.", "run_times": ["relaxations with a learned potential, and not DFT (77 atoms): 36 s on one shared H100.", "search for poses with the learned potential PET-MAD-S 1.6.0 and D3 (77 atoms): 832 s on 16 vCPUs (AMD EPYC).", "r²SCAN+rVV10 first steps from several poses in the DFT code, 3 runs (77 atoms): 593 to 980 s each on 8 vCPUs (AMD EPYC).", "r²SCAN+rVV10 relaxation, 4 runs (77 atoms): 256 to 526 s each on 8 vCPUs (AMD EPYC).", "r²SCAN+rVV10 single point, 4 runs (77 atoms): 445 to 796 s each on 8 vCPUs (AMD EPYC).", "rev-vdW-DF2 relaxation (77 atoms): 429 s on 8 vCPUs (AMD EPYC).", "rev-vdW-DF2 single point (77 atoms): 131 s on 8 vCPUs (AMD EPYC).", "vdW-DF2 relaxation (77 atoms): 1,609 s on 8 vCPUs (AMD EPYC).", "vdW-DF2 single point (77 atoms): 128 s on 8 vCPUs (AMD EPYC)."]}